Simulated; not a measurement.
{"material": "amorphous Fe₆₁B₃₄W₅", "nominal_atomic_percent": {"B": 34.0, "Fe": 61.0, "W": 5.0}, "how_its_cells_were_made": "The learned potential PET-OMat-S 1.0 cooled 4 melts of about 100 atoms (starting temperature 2500 to 2700 K) at 68 to 76 K/ps, with its pressure corrected to DFT's, to 45% of their starting temperature, and then to 300 K in a few ps. VASP, in r²SCAN at one k-point, with collinear spin from a ferromagnetic start, then relaxed each glass's atoms and volume at 0 K. So fast a quench leaves more disorder than a real glass has, and the composition may really crystallise or unmix.", "cell": "Number 4 of 4. One cell's values scatter about the glass's.", "atoms_in_the_cell": {"B": 34, "Fe": 61, "W": 5}, "structure": {"method": "A learned potential's quench, relaxed in r²SCAN by VASP.", "cubic_cell_side_angstrom": 9.921, "positions_angstrom": {"B": [[4.7, 2.42, 4.51], [2.12, 8.27, 8.03], [7.11, 5.08, 6.35], [3.9, 3.37, 7.38], [5.09, 4.57, 0.13], [8.76, 1.32, 1.95], [5.4, 7.32, 7.64], [9.81, 2.47, 5.08], [2.36, 7.75, 6.27], [0.04, 6.1, 9.17], [4.12, 8.6, 0.78], [6.73, 7.47, 4.61], [1.65, 2.43, 4.3], [0.87, 6.8, 5.11], [6.14, 8.93, 3.97], [8.57, 0.68, 9.03], [8.97, 9.82, 2.99], [9.79, 2.96, 6.88], [3.2, 6.13, 3.27], [5.06, 1.5, 3.04], [0.59, 3.05, 8.6], [6.39, 8.22, 8.71], [1.02, 8.49, 1.24], [8.79, 3.68, 4.02], [7.0, 3.89, 7.67], [0.08, 4.47, 2.02], [8.39, 5.49, 1.72], [6.67, 2.11, 7.06], [9.21, 7.04, 7.85], [1.55, 6.56, 3.51], [3.75, 3.1, 0.53], [3.86, 4.9, 6.56], [1.15, 4.79, 8.92], [2.34, 1.73, 1.0]], "Fe": [[7.29, 1.63, 0.49], [6.62, 8.67, 6.52], [3.12, 3.38, 5.29], [3.27, 4.66, 9.03], [1.74, 3.75, 0.8], [0.46, 8.05, 9.21], [1.44, 1.77, 6.31], [0.17, 1.74, 0.35], [4.43, 9.4, 2.93], [2.64, 7.04, 9.74], [0.21, 8.15, 3.28], [1.79, 0.23, 2.39], [5.56, 3.6, 6.03], [2.76, 9.79, 6.82], [0.56, 0.4, 8.32], [3.25, 0.87, 4.56], [9.08, 9.37, 0.94], [5.13, 6.75, 9.81], [4.61, 4.65, 3.87], [6.46, 0.51, 8.44], [9.52, 5.66, 3.54], [3.27, 2.58, 2.71], [2.35, 8.44, 4.35], [6.85, 0.43, 2.56], [5.51, 6.27, 5.81], [1.86, 4.01, 7.22], [8.09, 9.15, 4.67], [6.25, 5.51, 1.85], [5.43, 2.74, 8.83], [7.13, 4.52, 9.75], [7.99, 3.31, 5.86], [0.52, 4.52, 5.36], [0.35, 6.54, 1.35], [1.2, 6.31, 7.4], [8.4, 1.63, 3.95], [1.88, 4.48, 3.23], [6.17, 0.94, 5.09], [5.35, 5.09, 7.98], [7.8, 7.56, 2.68], [4.52, 1.39, 6.75], [5.58, 3.16, 1.59], [2.29, 9.59, 0.01], [8.36, 2.61, 8.46], [5.03, 7.08, 3.36], [0.58, 0.49, 4.47], [8.01, 6.96, 0.17], [9.04, 4.85, 7.62], [7.24, 6.45, 7.9], [8.28, 8.79, 8.3], [4.45, 8.55, 5.49], [9.44, 4.36, 0.14], [6.31, 8.85, 0.73], [3.57, 6.75, 7.5], [7.16, 5.3, 4.13], [0.49, 2.48, 2.66], [2.82, 6.0, 5.24], [6.53, 3.04, 3.73], [4.32, 8.99, 8.55], [3.69, 5.14, 1.55], [8.13, 3.38, 2.01], [2.71, 7.73, 2.06]], "W": [[0.35, 8.68, 6.38], [2.73, 1.96, 8.71], [8.55, 0.88, 6.52], [4.53, 0.94, 0.82], [8.59, 6.78, 5.67]]}}, "density": {"method": "The volume that VASP's r²SCAN gave after the learned potential's quench.", "known_error": "Against 31 measured amorphous metals it was 3% high on average, and its root-mean-square error in a change was 9%.", "g_per_cm3": 7.98}}